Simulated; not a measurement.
{"formula": "TlReBr6", "space_group": "C2/c", "property": "magnetic ordering temperature, exchange couplings and magnons", "method": {"name": "r²SCAN linear response, with a classical Monte Carlo", "program": "The DFT code and UppASD 6.0.2"}, "notes": ["These values belong to the calculated collinear order, which may well not be the real one, and another order would have others.", "The spins are turned slightly, with all the electrons free to relax, and the energy is mapped on E = −Σ J e·e over pairs of unit vectors, so a positive J favours parallel spins.", "The Curie–Weiss temperature is much rougher than an ordering temperature, and can have the wrong sign where couplings compete.", "A coupling's neighbours are the number of such pairs that an atom of its first site has, on average.", "The values leave out spin–orbit coupling.", "The remaining notes are on the crystal's structure and ground state.", "Without a U, r²SCAN+rVV10 can turn an insulating oxide or halide with moments into a metal.", "The magnetic orders were compared without spin–orbit coupling, which is strong on Re, and can change which is lowest.", "r²SCAN+rVV10 can give a metal moments that are too large, or that the real one lacks, and can choose the wrong order."], "caution": "Some of these results are doubtful; see the notes after them.", "values": {"curie_temperature_K": 218, "mean_field_temperature_K": 277, "curie_weiss_temperature_K": 277, "model_keeps_the_order": true, "magnon_bandwidth_meV": 112, "spin_wave_stiffness_meV_Å2": 589, "exchange_stiffness_pJ_per_m": 2.0, "mean_spins_with_what_they_induce_μB": {"Re": 2.0}, "chief_couplings": [{"pair": "Re–Re", "distance_Å": 6.6, "neighbours": 2, "J_meV": 11.8}, {"pair": "Re–Re", "distance_Å": 6.6, "neighbours": 2, "J_meV": 7.9}, {"pair": "Re–Re", "distance_Å": 7.04, "neighbours": 4, "J_meV": 4.1}, {"pair": "Re–Re", "distance_Å": 7.28, "neighbours": 2, "J_meV": 4.4}, {"pair": "Re–Re", "distance_Å": 7.89, "neighbours": 2, "J_meV": 1.6}, {"pair": "Re–Re", "distance_Å": 8.43, "neighbours": 2, "J_meV": 0.9}, {"pair": "Re–Re", "distance_Å": 11.54, "neighbours": 4, "J_meV": 0.4}]}, "structure": {"cell": {"a": 10.154, "b": 8.428, "c": 11.28, "beta": 94.61}, "sites": [["Tl", "4e", 0, 0.5198, 0.25], ["Re", "4c", 0.25, 0.25, 0], ["Br", "8f", 0.0289, 0.1657, 0.9171], ["Br", "8f", 0.184, 0.2094, 0.2068], ["Br", "8f", 0.1787, 0.4688, 0.5018]], "relaxed_in": "r²SCAN+rVV10", "starting_structure": "a calculated one from the Alexandria database"}, "ground_state": {"method": "r²SCAN+rVV10", "program": "dft", "energy_above_hull_meV_per_atom": 10, "magnetic_order": "ferromagnetic"}, "notes_on_the_results": {"notes": ["An oxide or a halide without a gap is often a false metal, whose couplings can be far from the real crystal's.", "In this calculation it is a metal.", "All of one atom's couplings add up to: Re +71.6 meV. The model fades them out between 12 and 24 Å, and each sum is of the faded ones, though the chief couplings are given whole.", "In the model this order is stable against every small turn, so no spiral, canting or other order lies lower.", "The magnons are from linear spin-wave theory without anisotropy. Their stiffness is the geometric mean of three principal values that run from 460 to 710 meV Å². The higher magnons would be broadened by the electrons' spin flips.", "The response is on a k-mesh of 216 points, with a smearing of 0.1 eV.", "A metal's distant couplings converge slowly. In our test on 142 metals of up to 16 atoms, by the force theorem, a k-mesh 1.5 times as fine, with the couplings faded out by 36 Å, changed the mean-field temperature by a median 1%. It changed those stiffnesses and magnon speeds that we would give as values by a median 3%, and one in ten by over 14%, and it reversed the order's stability against small turns in 9 of the metals.", "The remaining notes are on the crystal's structure and ground state.", "The crystal's relaxation moved far from the starting structure."]}, "run_times": {"this_property": ["r²SCAN single point (16 atoms, 32 k-points, spin-polarised, light settings): 33 s on 4 vCPUs (Intel Xeon).", "r²SCAN single point with exchange couplings (16 atoms, 216 k-points, spin-polarised): 4.6 min on 8 vCPUs (Intel Xeon).", "UppASD, classical Heisenberg Monte Carlo temperature scan with the model's ground state and spin waves (2 spins and 240 couplings per cell, supercells of some thousands of spins): 2.5 min on 2 vCPUs (AMD EPYC).", "Together these used 44 vCPU-minutes."]}}